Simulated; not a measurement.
{"formula": "SrPuI4", "space_group": "C2/m", "property": "Bader charges", "method": {"name": "r²SCAN+rVV10, with Bader's analysis of the density", "program": "our DFT code", "known_error": "In our tests on over 100 crystals, our DFT code's and VASP's mean charges of an element differed by 0.01 e in the median, and by about 0.3 e at most, in perchlorates, where our DFT code's match a calculation with all the electrons."}, "notes": ["A Bader charge is not an oxidation state: in a salt it's usually smaller, and in an alloy it also counts how the atoms share the space.", "Our own script averages the atoms' charges, and gives any maximum of the density on a bond between two like atoms of a non-metal or metalloid to those atoms.", "Electrons between the atoms, as in an electride, count as an atom's unless the density has a maximum there.", "The values leave out spin–orbit coupling.", "The remaining notes are on the crystal's structure and ground state.", "A partly filled 5f shell has several states in r²SCAN, and a calculation can end in one that is up to 0.1 eV per atom above the lowest, with another gap and another ranking of the magnetic orders. In our tests, r²SCAN's volumes for metals with moments on plutonium ran from 6% too small to 10% too large. In our tests, r²SCAN put plutonium's dihalides, Pu₂Cl₅ and Pu₂Br₅ 50 to 150 meV per atom below mixtures of the metal and the trihalide. That is doubtful, since a study of the phase diagram of Pu and PuCl₃ found no lower chloride (Los Alamos report LADC-5728).", "The ground state's moments on plutonium are the spins alone, without the orbital moments that spin–orbit coupling brings. The real moments on plutonium, and their order, may be quite different, and in many such metals they vanish.", "DFT can miss strong correlation in the 5f bands of plutonium, so the real states at the Fermi level may be quite different.", "Without a U, r²SCAN+rVV10 can turn an insulating oxide or halide with moments into a metal.", "r²SCAN+rVV10 can give a metal moments that are too large, or that the real one lacks, and can choose the wrong order."], "caution": "The crystal's structure or ground state is in some doubt; see the notes after the results.", "structure": {"cell": {"a": 14.219, "b": 4.645, "c": 8.128, "beta": 101.02}, "sites": [["Sr", "2a", 0, 0, 0], ["Pu", "2d", 0, 0.5, 0.5], ["I", "4i", 0.1289, 0, 0.3798], ["I", "4i", 0.3693, 0, 0.1284]], "relaxed_in": "r²SCAN+rVV10", "starting_structure": "a calculated one from the Alexandria database"}, "values": {"mean_charges_e": {"Sr": 1.53, "Pu": 1.43, "I": -0.74}, "mean_basin_volumes_Å3": {"Sr": 20.3, "Pu": 25.8, "I": 53.3}}, "ground_state": {"method": "r²SCAN+rVV10", "program": "our DFT code", "energy_above_hull_meV_per_atom": 58, "magnetic_order": "ferromagnetic", "kind_of_order_is_decided_in_this_method": false}, "notes_on_the_results": {"notes": ["The remaining notes are on the crystal's structure and ground state.", "The crystal lies 58 meV per atom above another structure of this formula, one built by analogy in space group C2/c.", "The magnetic order is undecided, since the lowest states are too close to rank with confidence.", "Spin–orbit coupling takes the ground state's density of states at the Fermi level from 0.10 to 0.16 per eV per atom."]}, "run_times": {"this_property": ["Our DFT code, r²SCAN+rVV10 single point with Bader charges (6 atoms, 392 k-points, spin-polarised): 4.4 min on 16 vCPUs (Intel Xeon)."]}}